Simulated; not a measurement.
{"formula": "La3IrSn3", "space_group": "C2/m", "property": "electric field gradients and quadrupole couplings", "method": {"name": "r²SCAN", "program": "dft", "known_error": "These runs use the DFT code's usual PAW data, as the ground state did."}, "notes": ["The gradients are for atoms at rest. Vzz is the tensor's principal value of largest size. A coupling is the size of eQVzz/h, for the isotope's tabulated quadrupole moment Q (Stone, IAEA, INDC(NDS)-0833, 2021). A site's number counts its element's sites in the structure's order.", "Spin–orbit coupling is left out, which can move the gradients at and beside Ir and Sn. In our tests it moved some heavy elements' by next to nothing, and Bi's in Bi₂Se₃ by over half.", "The gradients are those of the magnetic state, whose order, uneven filling of the orbitals or slight distortion can give a site a gradient or an asymmetry that the structure's symmetry forbids. Where it makes a site's atoms differ, the largest is given. An NQR line leaves out the hyperfine field of that order, which would split it.", "The remaining notes are on the crystal's structure and ground state.", "r²SCAN can give a metal moments that are too large, or that the real one lacks, and can choose the wrong order."], "caution": "Some of these results are doubtful; see the notes after them.", "structure": {"cell": {"a": 11.689, "b": 4.666, "c": 15.626, "beta": 109.56}, "sites": [["La", "4i", 0.0203, 0, 0.3843], ["La", "4i", 0.1025, 0, 0.9223], ["La", "4i", 0.2447, 0, 0.2447], ["Ir", "4i", 0.2482, 0, 0.617], ["Sn", "4i", 0.3403, 0, 0.4676], ["Sn", "4i", 0.3839, 0, 0.9224], ["Sn", "4i", 0.4641, 0, 0.7608]], "relaxed_in": "r²SCAN", "starting_structure": "a guess, made by putting other elements into a known structure and scaling its cell"}, "values": {"sites": {"La1": {"Vzz_1e21_V_per_m2": -8.2, "asymmetry": 0.31, "isotope": "139La", "quadrupole_coupling_size_MHz": 40.8, "highest_NQR_line_MHz": 8.67}, "La2": {"Vzz_1e21_V_per_m2": 1.92, "asymmetry": 0.93, "isotope": "139La", "quadrupole_coupling_size_MHz": 9.54, "highest_NQR_line_MHz": 1.85}, "La3": {"Vzz_1e21_V_per_m2": 5.9, "asymmetry": 0.06, "isotope": "139La", "quadrupole_coupling_size_MHz": 29.4, "highest_NQR_line_MHz": 6.29}, "Ir": {"Vzz_1e21_V_per_m2": 14.8, "asymmetry": 0.14, "Vzz_axis": "towards a neighbouring Sn", "isotope": "191Ir", "quadrupole_coupling_size_MHz": 292, "highest_NQR_line_MHz": 146}, "Sn1": {"Vzz_1e21_V_per_m2": 19.6, "asymmetry": 0.0}, "Sn2": {"Vzz_1e21_V_per_m2": -16.1, "asymmetry": 0.81}, "Sn3": {"Vzz_1e21_V_per_m2": 18.6, "asymmetry": 0.1}}}, "ground_state": {"method": "r²SCAN", "program": "dft", "energy_above_hull_meV_per_atom": 27, "magnetic_order": "antiferromagnetic", "kind_of_order_is_decided_in_this_method": false}, "notes_on_the_results": {"notes": ["By Löwdin's projections in the DFT code, Ir's d orbitals hold 8.11 electrons, and dxy + dx²−y² − (dxz + dyz)/2 − dz² is −0.01, with z along the axis of Vzz. These counts move charge from anions to cations, so they compare only between sites with like neighbours, and to about 0.03 electron. A positive imbalance makes Vzz more positive, but uneven p orbitals, which aren't counted, often outweigh it.", "The gradient at Ir is less sure than the known error says.", "At La1, La2, La3, Sn1, Sn2 and Sn3, a coarser mesh of k-points may change the gradient by up to a quarter, or by 0.04 × 10²¹ V/m² where it is small.", "Where the asymmetry is near 1, Vzz's sign and axis say little.", "The remaining notes are on the crystal's structure and ground state.", "The magnetic order is undecided, since the lowest states are too close to rank with confidence."]}, "run_times": {"this_property": ["r²SCAN single point with electric field gradients (28 atoms, 150 k-points, spin-polarised): 4.3 min on 16 vCPUs (Intel Xeon).", "r²SCAN single point with electric field gradients on a coarser k-mesh as a check (28 atoms, 80 k-points, spin-polarised): 3.5 min on 16 vCPUs (Intel Xeon).", "r²SCAN single point (28 atoms, 150 k-points, spin-polarised): 2.9 min on 16 vCPUs (AMD EPYC).", "Together these used 2.8 vCPU-hours."]}}